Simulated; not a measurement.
{"formula": "BaGe4O9", "space_group": "P321", "property": "point defect", "of": {"defect": "C on O's site", "site": ["O", "6g", 0.2502, 0.5137, 0.3256]}, "method": {"name": "HSE06 supercell at one k-point, with the atoms relaxed from where r²SCAN left them after a search in PBEsol, and corrected for its size, with r²SCAN's changes of energy in a larger supercell of 168 atoms", "program": "VASP 6.6.1, with our DFT code for the band gap and the permittivities, and pydefect 0.10.1 for the correction", "known_error": "Only two deep acceptors' levels were checked, which were 0.06 and 0.13 eV deeper than measured; those tests had no larger supercell and no relaxation in the hybrid."}, "notes": ["The remaining notes are on the crystal's structure and ground state.", "The gap in r²SCAN is typically 20 to 30% too narrow, by our tests."], "caution": "Some of these results are doubtful; see the notes after them.", "values": {"host_band_gap_eV": 5.26, "stable_charges": [4, 2, 0, -1, -2], "further_charges_may_be_stable": true, "transition_levels": [{"charges": "+4/+2", "above_valence_band_eV": 2.21, "below_conduction_band_eV": 3.05}, {"charges": "+2/0", "above_valence_band_eV": 2.68, "below_conduction_band_eV": 2.58}, {"charges": "0/-1", "above_valence_band_eV": 4.19, "below_conduction_band_eV": 1.07}, {"charges": "-1/-2", "above_valence_band_eV": 4.85, "below_conduction_band_eV": 0.41}]}, "structure": {"cell": {"a": 11.649, "c": 4.755}, "sites": [["Ba", "3e", 0.332, 0, 0], ["Ge", "1a", 0, 0, 0], ["Ge", "2d", "1/3", "2/3", 0.1011], ["Ge", "3f", 0.821, 0, 0.5], ["Ge", "6g", 0.1498, 0.6625, 0.5916], ["O", "3f", 0.5179, 0, 0.5], ["O", "6g", 0.0636, 0.1518, 0.2352], ["O", "6g", 0.1115, 0.7868, 0.6916], ["O", "6g", 0.182, 0.5885, 0.8752], ["O", "6g", 0.2502, 0.5137, 0.3256]], "relaxed_in": "r²SCAN", "starting_structure": "a calculated one from the Materials Project"}, "ground_state": {"method": "r²SCAN", "program": "our DFT code", "energy_above_hull_meV_per_atom": 0, "magnetic_order": "none"}, "notes_on_the_results": {"notes": ["The perfect crystal gains by a distortion that a defect or a carrier set off in another calculation, so it is probably unstable at 0 K, and these numbers are for the undistorted form.", "Charges from +4 to −2 were calculated, in a supercell of 84 atoms whose images lie 9.5 Å apart. There, at one mean-value k-point, away from Γ, VASP relaxed 148 defect structures with PBEsol, and then, with r²SCAN, the best at each charge that the defect held. A relaxation stops, often at its first step in the second functional, once it is predicted to gain under 4 meV more in the first or 8 meV in the second, and that gain is counted. One that runs out of steps may have up to 50 meV left. The size correction (after Kumagai and Oba) uses a static permittivity of 9.8 to 12.0 by axis. Each of three sites of O had its own search through the charges. The numbers here are for the site O5, on which the defect costs least in r²SCAN, to within 0.05 eV, at a charge of 0. Of the five sites that O has, only three were calculated.", "VASP then relaxed the perfect cell and seven of the defect's structures in HSE06, on the same lattice. The perfect cell's atoms moved by up to 0.03 Å, which gained 0.07 eV, and the defect's structures were given the same moves beforehand. The valence-band top is the perfect cell's highest level, moved by r²SCAN's step from its k-point to the true top. The gap of 5.26 eV is HSE06's by our DFT code on r²SCAN's structure, plus the 0.06 eV by which relaxing widened it at the cell's k-point.", "With r²SCAN, VASP also relaxed the states that are stable or nearly so in a larger supercell, of 168 atoms whose images lie 12.6 Å apart, and corrected them likewise. That changed their energies by +0.89 eV at +4, +0.86 eV at +3, +0.90 eV at +2, +0.13 eV at +1, +0.02 eV at 0, +0.01 eV at −1 and +0.22 eV at −2. HSE06 wasn't run in that cell, and its energies at those charges are given the same changes. A still larger cell might move a level by up to as much again, either way.", "As the Fermi level rises through the gap, the defect's charge goes from +4 to +2, then 0, then −1, then −2. (+4/+2) lies 2.21 eV above the valence-band top and 3.05 eV below the conduction-band bottom. It takes more than one electron at once (negative U), and there the charge +3 lies 0.41 eV higher. (+2/0) lies 2.68 eV above the valence-band top and 2.58 eV below the conduction-band bottom. It takes more than one electron at once (negative U), and there the charge +1 lies 0.28 eV higher. (0/−1) lies 4.19 eV above the valence-band top and 1.07 eV below the conduction-band bottom. (−1/−2) lies 4.85 eV above the valence-band top and 0.41 eV below the conduction-band bottom.", "Counting from the valence-band top, the study from r²SCAN's energies, in HSE06's gap of 5.20 eV on r²SCAN's structure, has (+4/+2) at 2.08 eV; (+2/0) at 2.47 eV; (0/−1) at 4.02 eV; (−1/−2) at 4.71 eV.", "At a charge of −2, it has 1 O at 1.33 Å and 1 Ge at 2.02 Å, where O had 2 Ge at 1.74 to 1.87 Å (of which 1 Ge is now 2.00 Å away), and lies 0.7 Å off the site, and one O atom has moved 2.1 Å towards the defect's site. At a charge of −1, with one unpaired electron and 59% of the atoms' spin on one C, it has 1 O at 1.35 Å and 2 Ge at 1.90 to 1.94 Å, where O had 2 Ge at 1.74 to 1.87 Å, and one O atom has moved 1.8 Å towards the defect's site. At a charge of 0, it has 1 O at 1.22 Å and 1 Ge at 2.00 Å, where O had 2 Ge at 1.74 to 1.87 Å (of which 1 Ge is now 1.97 Å away), and one O atom has moved 2.2 Å towards the defect's site. At a charge of +2, it has 2 O at 1.23 to 1.27 Å, where O had 2 Ge at 1.74 to 1.87 Å (of which 2 Ge are now 1.96 to 3.27 Å away), and lies 1.5 Å off the site, and one O atom has moved 4.1 Å off its site. At a charge of +4, it has 2 O at 1.26 Å and 1 Ge at 1.92 Å, where O had 2 Ge at 1.74 to 1.87 Å (of which 1 Ge is now 3.03 Å away), and lies 1.2 Å off the site, and one O atom has moved 3.0 Å towards the defect's site.", "The defect's own relaxation in HSE06 gained 0.08 eV at +4, 0.06 eV at +3, 0.09 eV at +2, 0.03 eV at +1, 0.06 eV at 0, 0.04 eV at −1 and 0.04 eV at −2.", "The following capture's numbers are only for information, and aren't settled, since one of its two states isn't counted as stable. At a charge of +4 the defect can capture an electron from the conduction-band bottom, which frees 2.63 eV. The atoms then move, by 11.6 amu^½ Å in mass-weighted distance, and give 1.52 eV to phonons, so the emission peaks at 1.11 eV. Of that relaxation, 0.36 eV is the correction for the cell's size, mostly for the ions' polarisation beyond it. The motion and its forces are only those within the cell. By the forces that set off that motion, the phonons' mean energy is 31 meV, and so the Huang–Rhys factor is 48. That makes the band 0.52 eV wide at half its height in the cold, and 0.70 eV at 300 K. The two states' parabolas cross 0.20 eV up, which is the classical barrier to capture without light. Any error in HSE06's gap passes into these energies. This capture is at the level (+4/+3), 2.62 eV above the valence-band top and 2.63 eV below the conduction-band bottom. That isn't among the levels above, since the state at a charge of +3 misses being stable by 0.41 eV where it comes nearest. In that state, with one unpaired electron and 45% of the atoms' spin on one Ge, it has 2 O at 1.23 to 1.27 Å, where O had 2 Ge at 1.74 to 1.87 Å (of which 2 Ge are now 1.95 to 3.41 Å away), and lies 1.5 Å off the site, and one O atom has moved 4.0 Å off its site.", "At a charge of +4, +2 and 0 at least one starting structure didn't settle, or rearranged the whole cell, and is left out.", "The levels on the other sites are only for information, and are from r²SCAN's energies in the first supercell, counted from HSE06's valence-band top. On O3 it costs 0.01 eV less in mid-gap, and has (+4/+2) at 2.23 eV; (+2/+1) at 2.55 eV; (+1/−1) at 3.51 eV; (−1/−2) at 4.54 eV, though that isn't settled. On O4 it costs 0.16 eV more in mid-gap, and has (+4/+2) at 2.21 eV; (+2/0) at 3.10 eV; (0/−1) at 3.68 eV; (−1/−2) at 4.39 eV. On O3 the levels aren't settled, since at a charge of +4 and +2 the whole cell rearranged. Started from the same rearrangement, the perfect supercell gains nothing that matters in PBEsol, so the rearrangement is the defect's own, and reaches too far for this cell. So a lower state on another site may have been missed.", "No charge more positive than +4 was calculated, though it may reach one, so a level may be missing. At a charge of +3 and +2 the larger supercell changed the energy by far more than is usual, so the two cells may have relaxed to different structures, and the energies and levels there are less sure. Only the nearest neighbours are listed, so longer bonds may be left out. An element's sites are numbered in the order in which the structure lists them.", "HSE06 often makes so wide a gap too narrow, by a few tenths of an eV or, in the widest, by over 2 eV, so levels may lie further from one edge or both than is given, and one just inside the true gap may be missed."]}, "run_times": {"this_property": ["Our DFT code, r²SCAN single point (42 atoms, 20 k-points): 28 s on 4 vCPUs (Intel Xeon 6975P-C).", "Our DFT code, HSE06 single point with band energies (42 atoms, 16 k-points, bands at 3 k-points): 3.6 min on 16 vCPUs (AMD EPYC).", "Our DFT code, r²SCAN single point with band energies (42 atoms, 45 k-points, bands at 4 k-points): 58 s on 4 vCPUs (Intel Xeon 6975P-C).", "Our DFT code, r²SCAN DFPT Γ-point phonons, permittivity and Born charges with their ground state (42 atoms, 20 k-points, further k-points of its own for the field's response): 2.7 min on 16 vCPUs (AMD EPYC).", "pydefect, finite-size charge corrections, 154 runs: 1 to 4 s each on 4 vCPUs, summing to 5.7 min.", "Its runs, timed or not, include those on the perfect crystal, and the semilocal search for the defect's structures."]}}